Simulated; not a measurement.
{"formula": "LaPdF6", "space_group": "Fm-3m", "property": "orbital make-up of the electronic states", "method": {"name": "r²SCAN, with Löwdin's projections of the states", "program": "our DFT code", "known_error": "In our tests on 61 crystals, our DFT code and VASP agreed within 0.05 eV on a centre and 1 point on a share nine times in ten, but another choice of orbitals often changes a share by 10 to 60% of itself, and typically moves a centre by 0.1 eV, or by 0.3 for an early metal's d and 0.7 for a metal's p."}, "notes": ["Our DFT code projects the states on free atoms' orbitals, made orthogonal by Löwdin's method, and our own script averages over energy, so counts and shares are approximate.", "A shell's centre is the mean energy of the middle 80% of its filled states, over all its element's atoms, and its marks are the means around their 10% and 90% points. Its count includes its share of the bonds, so a formally empty shell has one too.", "What a shell has below the lowest energy that is counted, as in the 2s bands of N, O and F, is left out, so its count can be short.", "Energies are from the valence-band top, and states are counted down to −12 eV. A shell may have gaps between its marks, so its centre is a mean and needn't be a level. Weight in a distant band can pull a mark far out, and the centre too.", "The shares of the highest filled and the lowest empty state are means over any states that are degenerate with them. Those within 0.3 eV can differ, since a flatter band nearby can outweigh that state.", "The rest of the states lies in shells that aren't named, such as most elements' outer s, or in no orbital, as between the atoms. Most metals' empty p shells aren't projected on, so their neighbours' counts and shares take in part of that weight.", "The d shell of La is wide enough to take in part of the neighbours' states, so its weight in the filled states can be too high.", "The f shell of La is empty in the free atom, so its count is mixed in from other states, and its weight in the filled states depends much on the projection.", "The remaining notes are on the crystal's structure and ground state.", "r²SCAN can choose the wrong magnetic order, or give one to a crystal that really has none."], "caution": "The crystal's structure or ground state is in some doubt; see the notes after the results.", "values": {"filled_shells": {"La 5d": {"electrons_per_atom": 0.9, "centre_eV": -4.37, "lower_mark_eV": -6.3, "upper_mark_eV": -2.3}, "La 4f": {"electrons_per_atom": 0.2, "centre_eV": -3.74, "lower_mark_eV": -5.4, "upper_mark_eV": -1.4}, "Pd 4d": {"electrons_per_atom": 7.8, "centre_eV": -3.29, "lower_mark_eV": -6.3, "upper_mark_eV": -1.1}, "F 2p": {"electrons_per_atom": 5.5, "centre_eV": -4.0, "lower_mark_eV": -5.8, "upper_mark_eV": -2.5}}, "shares_within_0.3_eV_of_the_valence_band_top_percent": {"Pd 4d": 50, "F 2p": 41, "La 4f": 2, "La 5d": 1, "the rest": 6}, "shares_within_0.3_eV_of_the_conduction_band_bottom_percent": {"Pd 4d": 56, "F 2p": 33, "La 5d": 3, "La 4f": 1, "the rest": 7}, "shares_of_the_highest_filled_state_percent": {"Pd 4d": 48, "F 2p": 44, "La 4f": 3, "the rest": 5}, "shares_of_the_lowest_empty_state_percent": {"Pd 4d": 58, "F 2p": 29, "La 5d": 5, "the rest": 8}}, "structure": {"cell": {"a": 8.683}, "sites": [["La", "4a", 0, 0, 0], ["Pd", "4b", 0.5, 0.5, 0.5], ["F", "24e", 0.2674, 0, 0]], "relaxed_in": "r²SCAN", "starting_structure": "a calculated one from the Alexandria database"}, "ground_state": {"method": "r²SCAN", "program": "our DFT code", "energy_above_hull_meV_per_atom": 149, "magnetic_order": "antiferromagnetic", "kind_of_order_is_decided_in_this_method": false}, "notes_on_the_results": {"notes": ["The remaining notes are on the crystal's structure and ground state.", "The magnetic order is undecided, since the lowest states are too close to rank with confidence.", "A distortion to a lower symmetry strains the crystal by up to 1.1% and shifts atoms by up to 0.08 Å, which is averaged out in the structure that is given.", "Without a U, the gap in r²SCAN of a compound with moments on an open d shell can be several times too narrow."]}, "run_times": {"this_property": ["Our DFT code, r²SCAN single point with density of states (16 atoms, 100 k-points, 567-point k-mesh for the density of states, spin-polarised): 26 s on 16 vCPUs (AMD EPYC)."]}}